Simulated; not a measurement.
{"formula": "Ba4AsI5", "space_group": "C2/m", "property": "electric field gradients and quadrupole couplings", "method": {"name": "r²SCAN+rVV10", "program": "dft", "known_error": "In our tests on 74 crystals, 83 quadrupole couplings of various elements lay typically 10% from the measured ones, and within 25% four times in five, though small ones can be far off."}, "notes": ["The gradients are for atoms at rest. Vzz is the tensor's principal value of largest size. A coupling is the size of eQVzz/h, for the isotope's tabulated quadrupole moment Q (Stone, IAEA, INDC(NDS)-0833, 2021). A site's number counts its element's sites in the structure's order.", "Spin–orbit coupling is left out, which can move the gradients at and beside I. In our tests it moved some heavy elements' by next to nothing, and Bi's in Bi₂Se₃ by over half.", "The remaining notes are on the crystal's structure and ground state.", "The gap of a halide in r²SCAN+rVV10 is typically 25 to 35% too narrow, by our tests."], "caution": "Some of these results are doubtful; see the notes after them.", "values": {"sites": {"Ba1": {"Vzz_1e21_V_per_m2": -2.73, "asymmetry": 0.11, "isotope": "137Ba", "quadrupole_coupling_size_MHz": 15.6, "highest_NQR_line_MHz": 7.8}, "Ba2": {"Vzz_1e21_V_per_m2": 4.2, "asymmetry": 0.92, "isotope": "137Ba", "quadrupole_coupling_size_MHz": 24.0, "highest_NQR_line_MHz": 13.6}, "As": {"Vzz_1e21_V_per_m2": -1.06, "asymmetry": 0.91, "isotope": "75As", "quadrupole_coupling_size_MHz": 7.95, "highest_NQR_line_MHz": 4.5}, "I1": {"Vzz_1e21_V_per_m2": -11.3, "asymmetry": 0.43, "Vzz_axis": "at 89° to its shortest bond (to Ba)", "isotope": "127I", "quadrupole_coupling_size_MHz": 187, "highest_NQR_line_MHz": 54.4}, "I2": {"Vzz_1e21_V_per_m2": 5.27, "asymmetry": 0.16, "Vzz_axis": "at 22° to its shortest bond (to Ba)", "isotope": "127I", "quadrupole_coupling_size_MHz": 87.7, "highest_NQR_line_MHz": 26.2}, "I3": {"Vzz_1e21_V_per_m2": 2.28, "asymmetry": 0.16, "Vzz_axis": "at 46° to its shortest bond (to Ba)", "isotope": "127I", "quadrupole_coupling_size_MHz": 38.0, "highest_NQR_line_MHz": 11.3}}}, "structure": {"cell": {"a": 21.4, "b": 4.931, "c": 9.474, "beta": 108.09}, "sites": [["Ba", "4i", 0.1613, 0, 0.1125], ["Ba", "4i", 0.497, 0, 0.765], ["As", "2a", 0, 0, 0], ["I", "2c", 0, 0, 0.5], ["I", "4i", 0.332, 0, 0.1473], ["I", "4i", 0.328, 0, 0.6318]], "relaxed_in": "r²SCAN+rVV10", "starting_structure": "a calculated one from the Alexandria database"}, "ground_state": {"method": "r²SCAN+rVV10", "program": "dft", "energy_above_hull_meV_per_atom": 53, "magnetic_order": "none"}, "notes_on_the_results": {"notes": ["By Löwdin's projections, I1's p orbital along the axis of Vzz holds 1.87 electrons, and the two across it 1.76 each on average; I2's p orbital along the axis of Vzz holds 1.76 electrons, and the two across it 1.81 each on average; I3's p orbital along the axis of Vzz holds 1.79 electrons, and the two across it 1.79 each on average. These counts move charge from anions to cations, so they compare only between sites with like neighbours, and to about 0.03 electron. In our tests an imbalance of under 0.2 electron followed the gradient poorly.", "Where the asymmetry is near 1, Vzz's sign and axis say little."]}, "run_times": {"this_property": ["r²SCAN+rVV10 single point with electric field gradients (10 atoms, 96 k-points): 10 s on 16 vCPUs (AMD EPYC).", "r²SCAN+rVV10 single point (10 atoms, 96 k-points): 12 s on 16 vCPUs (AMD EPYC).", "Together these used 5.9 vCPU-minutes."]}}